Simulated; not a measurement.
{"formula": "SrAmO4", "space_group": "Pbcm", "property": "band gap", "method": {"name": "HSE06, without phonons or spin–orbit coupling", "program": "our DFT code", "known_error": "We have no test on such magnets, and in our tests on four magnetic dioxides of actinides HSE06 missed the measured gap by 0.3 eV on average."}, "notes": ["With americium this gap may depend on the code: in our one test, of its diiodide, VASP's was 0.4 eV narrower than our DFT code's.", "Spin–orbit coupling, which is left out, splits a partly filled f shell, and may change this gap markedly.", "Coordinates of k are in the reciprocal axes of the conventional cell.", "The remaining notes are on the crystal's structure and ground state.", "Nearly all the compounds of Am from which the hull is built are copies of like elements' compounds, so a missing competing phase is likelier than usual.", "A partly filled 5f shell has several states in r²SCAN, and a calculation can end in one that is up to 0.1 eV per atom above the lowest, with another gap and another ranking of the magnetic orders. In our tests against measurement, r²SCAN bound trivalent americium too weakly, by about 0.8 eV for each Am atom, and tetravalent by 0.4. So it can make americium divalent where it really isn't.", "r²SCAN puts the filled 5f levels of americium too high and the empty ones too low, so the real gap may be much wider than r²SCAN's, as it was by 1.5 to 2 eV in our tests of three dioxides.", "r²SCAN can choose the wrong magnetic order, or give one to a crystal that really has none."], "caution": "The crystal's structure or ground state is in some doubt; see the notes after the results.", "values": {"band_gap_eV": 1.66, "gap_type": "direct", "valence_top_at": "zone-boundary point k = (0.5, 0, 0)", "conduction_bottom_at": "zone-boundary point k = (0.5, 0, 0)", "least_direct_gap_eV": 1.66, "band_gap_with_spin_orbit_eV": null}, "structure": {"cell": {"a": 5.375, "b": 8.003, "c": 8.103}, "sites": [["Sr", "4d", 0.4661, 0.2019, 0.25], ["Am", "4a", 0, 0, 0], ["O", "4c", 0.172, 0.25, 0], ["O", "4d", 0.1369, 0.5432, 0.25], ["O", "8e", 0.3018, 0.5766, 0.579]], "relaxed_in": "r²SCAN", "starting_structure": "a guess, made by putting other elements into another crystal's structure, with its cell estimated from like compounds, by learned potentials and a fit to DFT's volumes"}, "ground_state": {"method": "r²SCAN", "program": "our DFT code", "energy_above_hull_meV_per_atom": 26, "band_gap_eV": 0.25, "band_gap_with_spin_orbit_eV": 0.28, "magnetic_order": "ferromagnetic"}, "notes_on_the_results": {"notes": ["Both edges belong to the majority spin.", "HSE06 with spin–orbit coupling isn't set up here for magnets. The change that the coupling makes in r²SCAN would leave a gap of 1.70 eV, but what it does to this partly filled shell there needn't hold in HSE06.", "The remaining notes are on the crystal's structure and ground state.", "The ground state's moments on americium are the spins alone, without the orbital moments that spin–orbit coupling brings. The real moments on americium, and their order, may be quite different, or they may vanish."]}, "run_times": {"this_property": ["Our DFT code, HSE06 single point with band energies (24 atoms, 36 k-points, bands at 6 k-points, spin-polarised): 12 min on 16 vCPUs (Intel Xeon).", "Our DFT code, PBEsol+U single point, 2 runs (24 atoms, 12 k-points, spin-polarised): 43 to 58 s each on 4 vCPUs (Intel Xeon).", "Our DFT code, PBEsol+U search for the lowest filling of the orbitals (24 atoms, 12 k-points, spin-polarised, light settings): 6.8 min on 4 vCPUs (Intel Xeon).", "Our DFT code, HSE06 single point (24 atoms, 36 k-points, spin-polarised): 8.9 min on 16 vCPUs (Intel Xeon).", "Together these used 6.1 vCPU-hours."]}}